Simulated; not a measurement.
{"formula": "Rb2S5", "space_group": "P2_12_12_1", "property": "large polarons", "method": {"name": "r²SCAN+rVV10, by Fröhlich's model and Feynman's solution of it, from the band masses, the Born charges and the vibrations at Γ, with the response to a field in r²SCAN", "program": "dft", "known_error": "In our tests on six simple semiconductors and halides, the electrons' coupling lay within 20% of the value that follows from measurements in five (listed by Devreese, arXiv:cond-mat/0004497) and was half of it in CuCl (whose measured phonon we took from memory), and holes, edges of d or f bands and compounds of Pb, Bi or Po weren't tested."}, "notes": ["Masses are in electron masses, at the polar phonons' energy from each band edge, and α is the Fröhlich coupling. The model leaves out short-range forces, which can trap a carrier whatever its α.", "Here k is in the reciprocal vectors of the cell that is given.", "The remaining notes are on the crystal's structure and ground state.", "The gap in r²SCAN+rVV10 is typically 20 to 30% too narrow, by our tests."], "caution": "Some of these results are doubtful; see the notes after them.", "values": {"electron_frohlich_coupling": 3.32, "electron_polaron_binding_meV": 51, "electron_polaron_mass_m_e": 2.6, "hole_frohlich_coupling": null, "hole_polaron_binding_meV": null, "hole_polaron_mass_m_e": null, "mean_longitudinal_polar_phonon_meV": 15}, "structure": {"cell": {"a": 6.551, "b": 6.833, "c": 17.374}, "sites": [["Rb", "4a", 0.0783, 0.2532, 0.1607], ["Rb", "4a", 0.1108, 0.4192, 0.5152], ["S", "4a", 0.05, 0.7567, 0.1574], ["S", "4a", 0.0585, 0.6121, 0.8042], ["S", "4a", 0.0711, 0.3705, 0.8771], ["S", "4a", 0.088, 0.9212, 0.5233], ["S", "4a", 0.25, 0.8285, 0.8486]], "relaxed_in": "r²SCAN+rVV10", "starting_structure": "a measured one from the Crystallography Open Database"}, "ground_state": {"method": "r²SCAN+rVV10", "program": "dft", "energy_above_hull_meV_per_atom": 0, "magnetic_order": "none"}, "notes_on_the_results": {"notes": ["ε∞ is 3.94 and ε₀ is 6.23, and 1/ε∞ − 1/ε₀, as a mean over directions, is 0.0937. The longitudinal polar modes that screen most lie between 7 and 22 meV. One mean stands for them only roughly.", "Electrons, at a point near k = (0, 0.19, 0): the conductivity mass is 1.2, and α uses ⟨√m⟩² = 1.3. Summed over the polar modes, α is 3.32, and with a mean phonon of 15 meV the length √(ħ/2mω) is 14.3 Å. The polaron is bound by 51.5 meV, and its mass is 2.6. At 0.24 Å⁻¹ from this edge the band is still within 0.03 eV of it, where even the heaviest fitted mass would put it 0.11 eV away. So the band is flatter along that way than the model takes it to be, or has another valley there, and these carriers' values are rough.", "Holes, at the zone-boundary point k = (0, 0.5, 0): the conductivity mass is 3.5, and α uses ⟨√m⟩² = 5.1, over 2 bands. Summed over the polar modes, α is 6.60, and with a mean phonon of 15 meV the length √(ħ/2mω) is 7.0 Å. The polaron is bound by 114 meV, and its mass is 200. With the band's anisotropy, the coupling is taken to add to the polaron's mass as α = 8.85 would in a round band. The bands' mixing, which is left out, would make the polaron heavier. By direction and band, the masses run from about 2.1 to 150 or more, so one mass stands for them only roughly. The polaron's binding and mass are unsure, since so strongly coupled a carrier may well trap itself and hop, which a large polaron's model doesn't describe. None of these numbers for the holes counts as a value, since in r²SCAN+rVV10 another valley at a point near k = (0.1, 0, 0), or a flat stretch of the band, lies within 0.05 eV of their edge, and the model leaves that out.", "The remaining notes are on the crystal's structure and ground state.", "Learned potentials relaxed some other structures of this formula and put them higher, and DFT didn't calculate them, so one may still be lower."]}, "run_times": {"this_property": ["r²SCAN+rVV10 finite-difference Γ-point phonons with their ground state (28 atoms, 18 k-points): 3.1 min on 16 vCPUs (AMD EPYC).", "r²SCAN DFPT permittivity and Born charges with their ground state (28 atoms, 18 k-points, further k-points of its own for the field's response): 46 s on 16 vCPUs (AMD EPYC).", "r²SCAN+rVV10 single point with band energies, 5 runs (28 atoms, 12 k-points): from 16 s (bands at 8 k-points) to 62 s (bands at 99 k-points) on 16 vCPUs, summing to 2.3 min.", "r²SCAN+rVV10 single point with band energies (28 atoms, 12 k-points, bands at 1 k-point): 18 s on 4 vCPUs (AMD EPYC).", "Together these used 1.7 vCPU-hours."]}}